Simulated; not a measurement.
{"material": "SrSi on α-Ga₂O₃(0001)", "family": "contacts to zinc oxide and gallium oxide", "design": {"semiconductor": "alpha-Ga2O3", "face": "(0001)", "contact": "SrSi"}, "name": "SrSi on α-Ga₂O₃(0001)", "semiconductor": "alpha-Ga2O3", "semiconductor_face": "(0001)", "contact": "SrSi", "contact_structure": "relaxed from COD 1538529", "contact_space_group": "Cmcm", "spin": "none, so any magnetic order is left out", "terminating_element": null, "segregated_element": null, "method": "Periodic cells of alternating semiconductor and contact, each with two interfaces and its own orientation of the contact, which takes the strain. The learned potential PET-MAD chose each cell's endings and arrangement. Our DFT code then relaxed all but the semiconductor's middle in r²SCAN (PAW, 480 eV). A barrier joins r²SCAN's Fermi level to the bulk's HSE06 band edges through the electrostatic potential in that middle, with spin–orbit coupling in the valence edge. It and the interface energy are means of the cell's two interfaces. The interface energy is against the bulk semiconductor and the strained contact, whose strain energy is the learned potential's, at the chemical potentials given, which are in the middle of any range that is left free, and against the pure element for any added atoms. That with no reservoir has each cell at the potentials that favour it least, of those that the two crystals allow. A relaxation has settled once its forces are under 0.12 eV/Å and the next step promises under 0.03 eV, or once they are under 0.35 eV/Å and two steps have gained under 0.03 eV.", "check_against_measurements": {"summary": "This method failed its comparison with measurements on such contacts. Against published electron barriers of 28 contacts on ZnO and β-Ga₂O₃, it was 0.57 eV off (root mean square), and 0.28 eV too low on average. The difference between two contacts was 0.75 eV off, which is worse than the 0.25 eV of predicting none, as it makes barriers vary with the metal far more than measured ones do. Compounds and interface energies are unchecked. That comparison came before the search was made to favour stoichiometric faces, and a rerun of most of its cases was still worse than predicting none. The calculated gaps of ZnO and β-Ga₂O₃ are only 2.50 and 4.19 eV, against a measured 3.35 (as quoted in Allen's thesis, University of Canterbury, 2008) and 4.88 (as quoted by Mock et al., Physical Review B 96, 245205, 2017), so hole barriers are probably too low. So these values are this method's, and aren't known to be a real contact's.", "properties": {}}, "notes": ["every interface is clean and at 0 K; the search lets the outer 3 to 4 Å of each crystal mix, which for a reactive metal can take up most or all of the contact, as that may be only 11 Å thick", "the search is short and can miss the lowest arrangement, and the barriers have no image lowering or band bending", "the k-mesh is shifted to leave out the zone's centre, so states at a band's very edge aren't sampled; a negative barrier means that the Fermi level lies in the band, and its size is rough", "VASP supplied the band edges' small steps from the k-mesh to the true extrema, and the spin–orbit shift", "in choosing the cells, any more or less O than a stoichiometric face has was priced at whichever end of the semiconductor's range of chemical potentials favours it least"], "caution": "Some of these results are doubtful; see the notes after them.", "electron_barrier_eV": 0.03, "hole_barrier_eV": 4.6, "hse06_band_gap_eV": 4.62, "interface_energy_J_per_m2": -5.56, "interface_energy_with_no_reservoir_J_per_m2": -2.19, "values_are": "means over the cells", "cells_without_a_result": 0, "barrier_standard_error_eV": 0.56, "barrier_standard_error_is": "from the difference between a cell's two interfaces", "chemical_potentials_against_the_elements_eV": {"Ga": -2.59, "O": -1.72, "Sr": -0.55, "Si": -0.55}, "cells": [{"contact_face": "(010)", "contact_strains_percent": [6.5, 3.3], "area_angstrom2": 43.0, "formula": "Ga35O63Si12Sr12", "electron_barrier_eV": 0.03, "hole_barrier_eV": 4.6, "interface_energy_J_per_m2": -5.56, "rough_electron_barriers_at_the_semiconductors_upper_and_lower_faces_from_the_field_in_its_middle_eV": [-0.53, 0.59], "depth_of_the_deepest_atom_whose_bonding_differs_from_the_bulks_angstrom": 3.8, "k_mesh": [6, 4, 1], "largest_force_eV_per_angstrom": 0.082, "relaxation_settled": true, "thickest_mixed_layer_angstrom": 1.9, "contact_atoms": 24, "contact_atoms_over_3.6_angstrom_from_the_semiconductors": 12, "structure_from_the_learned_potential": {"lattice_angstrom": [[4.984, 0.0, 0.0], [0.0, 8.633, 0.0], [-1.341, 4.369, 37.884]], "species": ["O", "Sr", "O", "O", "Si", "Si", "Sr", "O", "O", "O", "O", "Ga", "Ga", "Ga", "O", "O", "O", "O", "O", "O", "Ga", "Ga", "Ga", "Ga", "O", "O", "O", "O", "O", "O", "Ga", "Ga", "Ga", "Ga", "O", "O", "O", "O", "O", "O", "Ga", "Ga", "Ga", "Ga", "O", "O", "O", "O", "O", "O", "Ga", "Ga", "Ga", "Ga", "O", "O", "O", "O", "O", "O", "Ga", "Ga", "Ga", "Ga", "O", "O", "O", "O", "O", "O", "Ga", "Ga", "Ga", "Ga", "O", "O", "O", "O", "O", "O", "Ga", "Ga", "Ga", "Ga", "O", "O", "O", "O", "O", "O", "Ga", "Ga", "Ga", "Ga", "O", "O", "O", "O", "Si", "O", "Si", "Sr", "Sr", "O", "O", "O", "Sr", "Sr", "Si", "Si", "Si", "Si", "Sr", "Sr", "Sr", "Sr", "Si", "Si", "Si", "Si", "Sr", "Sr"], "cartesian_positions_angstrom": [[1.812, 1.895, -11.513], [0.578, 4.071, -10.889], [3.781, 7.292, -10.81], [4.22, 2.035, -10.538], [3.089, 5.94, -10.252], [2.66, 1.954, -10.154], [0.046, -0.02, -9.154], [2.062, 3.197, -9.273], [1.793, 5.967, -9.188], [4.17, 5.222, -9.036], [2.467, 0.733, -9.065], [2.554, 4.471, -8.06], [0.027, 5.783, -7.409], [2.487, 1.366, -7.279], [3.31, 3.008, -6.852], [0.999, 4.316, -6.823], [0.817, 7.316, -6.828], [0.716, 1.381, -6.818], [3.269, 5.615, -6.641], [3.466, 8.541, -6.738], [0.019, 2.874, -5.905], [2.469, 7.201, -5.851], [4.964, -0.005, -5.468], [2.52, 4.329, -5.238], [1.701, 8.525, -4.537], [4.216, 1.571, -4.546], [1.541, 2.88, -4.538], [4.265, 4.176, -4.518], [1.72, 5.876, -4.495], [4.014, 7.187, -4.506], [2.492, 1.439, -3.657], [0.0, 5.755, -3.657], [0.0, 2.878, -3.064], [2.492, 7.194, -3.064], [0.757, 4.445, -2.24], [3.249, 2.75, -2.24], [0.979, 1.439, -2.24], [3.249, 0.128, -2.24], [0.757, 7.066, -2.24], [3.471, 5.755, -2.24], [2.492, 4.316, -1.417], [0.0, 0.0, -1.417], [2.492, 1.439, -0.823], [0.0, 5.755, -0.823], [4.228, 1.311, 0.0], [1.736, 3.006, 0.0], [4.005, 4.316, 0.0], [1.736, 5.627, 0.0], [4.228, 7.322, 0.0], [1.513, 8.633, 0.0], [0.0, 2.878, 0.823], [2.492, 7.194, 0.823], [2.492, 4.316, 1.417], [4.984, 8.633, 1.417], [3.249, 5.884, 2.24], [0.757, 4.188, 2.24], [3.471, 2.878, 2.24], [0.757, 1.567, 2.24], [3.249, 8.505, 2.24], [0.979, 7.194, 2.24], [0.0, 5.755, 3.064], [2.492, 1.439, 3.064], [0.0, 2.878, 3.657], [2.492, 7.194, 3.657], [1.734, 2.754, 4.518], [4.238, 4.434, 4.524], [1.513, 5.756, 4.51], [4.218, 7.055, 4.5], [1.737, 0.135, 4.501], [4.014, 1.447, 4.51], [2.497, 4.328, 5.305], [4.979, 8.618, 5.277], [0.005, 5.76, 5.908], [2.492, 1.434, 5.885], [0.791, 7.327, 6.712], [3.494, 0.02, 6.736], [3.257, 5.609, 6.765], [0.774, 1.343, 6.776], [3.218, 3.001, 6.779], [0.978, 4.313, 6.793], [4.95, 2.891, 7.492], [2.518, 7.2, 7.564], [0.046, 0.015, 8.088], [2.499, 4.289, 8.175], [4.062, 7.218, 8.906], [1.749, 8.461, 8.945], [1.741, 5.847, 8.997], [4.233, 1.6, 9.022], [4.249, 4.226, 9.057], [1.637, 2.874, 9.191], [2.505, 1.26, 9.801], [0.045, 5.862, 9.829], [0.035, 2.903, 10.296], [2.684, 6.822, 10.507], [0.937, 1.392, 11.197], [0.613, 7.338, 11.208], [0.584, 4.702, 11.334], [3.423, 0.385, 11.358], [0.005, 0.11, 11.764], [3.758, 3.066, 11.819], [4.653, 4.17, 12.611], [2.272, 1.787, 13.259], [1.719, 6.194, 13.254], [0.233, 0.101, 13.39], [3.915, 5.276, 13.525], [0.761, 3.575, 13.67], [4.668, 4.259, 15.758], [4.771, 8.532, 15.773], [2.19, 6.45, 16.712], [2.26, 1.98, 16.714], [2.201, 4.218, 18.06], [2.23, 8.525, 18.138], [4.692, 6.381, 18.898], [4.727, 2.053, 18.873], [2.219, 4.224, 21.428], [2.202, 8.512, 21.512], [4.724, 6.388, 22.237], [4.695, 2.035, 22.156], [4.724, 4.169, 23.493], [4.697, 8.595, 23.599], [2.311, 6.164, 24.857], [2.182, 2.226, 24.697]]}, "structure_relaxed_in_r2scan": {"lattice_angstrom": [[4.984, 0.0, 0.0], [0.0, 8.633, 0.0], [-1.01, 4.358, 37.903]], "species": ["O", "Sr", "O", "O", "Si", "Si", "Sr", "O", "O", "O", "O", "Ga", "Ga", "Ga", "O", "O", "O", "O", "O", "O", "Ga", "Ga", "Ga", "Ga", "O", "O", "O", "O", "O", "O", "Ga", "Ga", "Ga", "Ga", "O", "O", "O", "O", "O", "O", "Ga", "Ga", "Ga", "Ga", "O", "O", "O", "O", "O", "O", "Ga", "Ga", "Ga", "Ga", "O", "O", "O", "O", "O", "O", "Ga", "Ga", "Ga", "Ga", "O", "O", "O", "O", "O", "O", "Ga", "Ga", "Ga", "Ga", "O", "O", "O", "O", "O", "O", "Ga", "Ga", "Ga", "Ga", "O", "O", "O", "O", "O", "O", "Ga", "Ga", "Ga", "Ga", "O", "O", "O", "O", "Si", "O", "Si", "Sr", "Sr", "O", "O", "O", "Sr", "Sr", "Si", "Si", "Si", "Si", "Sr", "Sr", "Sr", "Sr", "Si", "Si", "Si", "Si", "Sr", "Sr"], "cartesian_positions_angstrom": [[1.65, 1.713, -11.332], [0.516, 4.077, -10.95], [3.681, 7.251, -10.811], [4.121, 2.157, -10.669], [3.009, 5.895, -10.243], [2.641, 1.984, -10.108], [0.212, 0.098, -9.7], [1.985, 3.19, -9.227], [1.728, 5.959, -9.129], [4.124, 5.2, -9.036], [2.639, 0.755, -9.016], [2.544, 4.467, -8.038], [0.051, 5.826, -7.479], [2.507, 1.353, -7.262], [3.303, 3.013, -6.806], [0.992, 4.347, -6.786], [0.814, 7.314, -6.762], [0.741, 1.392, -6.772], [3.29, 5.62, -6.63], [3.443, 8.567, -6.619], [0.031, 2.888, -5.904], [2.474, 7.188, -5.839], [4.979, -0.002, -5.478], [2.527, 4.33, -5.251], [1.69, 8.515, -4.474], [4.232, 1.585, -4.501], [1.545, 2.896, -4.5], [4.261, 4.179, -4.487], [1.734, 5.865, -4.457], [4.013, 7.186, -4.459], [2.492, 1.439, -3.657], [0.0, 5.755, -3.657], [0.0, 2.878, -3.064], [2.492, 7.194, -3.064], [0.757, 4.445, -2.24], [3.249, 2.75, -2.24], [0.979, 1.439, -2.24], [3.249, 0.128, -2.24], [0.757, 7.066, -2.24], [3.471, 5.755, -2.24], [2.492, 4.316, -1.417], [0.0, 0.0, -1.417], [2.492, 1.439, -0.823], [0.0, 5.755, -0.823], [4.228, 1.311, 0.0], [1.736, 3.006, 0.0], [4.005, 4.316, 0.0], [1.736, 5.627, 0.0], [4.228, 7.322, 0.0], [1.513, 8.633, 0.0], [0.0, 2.878, 0.823], [2.492, 7.194, 0.823], [2.492, 4.316, 1.417], [4.984, 8.633, 1.417], [3.249, 5.884, 2.24], [0.757, 4.188, 2.24], [3.471, 2.878, 2.24], [0.757, 1.567, 2.24], [3.249, 8.505, 2.24], [0.979, 7.194, 2.24], [0.0, 5.755, 3.064], [2.492, 1.439, 3.064], [0.0, 2.878, 3.657], [2.492, 7.194, 3.657], [1.736, 2.759, 4.497], [4.233, 4.441, 4.504], [1.51, 5.754, 4.489], [4.221, 7.06, 4.48], [1.73, 0.141, 4.48], [4.006, 1.446, 4.483], [2.494, 4.331, 5.32], [4.974, 8.626, 5.285], [0.0, 5.768, 5.918], [2.482, 1.442, 5.892], [0.788, 7.338, 6.686], [3.485, 0.023, 6.702], [3.246, 5.62, 6.745], [0.751, 1.358, 6.745], [3.216, 3.01, 6.754], [0.974, 4.318, 6.77], [4.94, 2.906, 7.512], [2.511, 7.211, 7.583], [0.036, 0.03, 8.092], [2.487, 4.303, 8.193], [4.059, 7.231, 8.873], [1.747, 8.496, 8.894], [1.711, 5.857, 8.988], [4.223, 1.602, 9.015], [4.248, 4.206, 9.012], [1.625, 2.861, 9.147], [2.509, 1.25, 9.823], [0.006, 5.868, 9.867], [0.051, 2.901, 10.297], [2.693, 6.792, 10.528], [0.981, 1.368, 11.173], [0.744, 7.322, 11.175], [0.579, 4.647, 11.289], [3.476, 0.276, 11.309], [0.066, 0.073, 11.749], [3.779, 2.996, 11.816], [4.664, 4.13, 12.6], [2.27, 1.751, 13.343], [1.714, 6.148, 13.364], [0.285, 0.06, 13.362], [3.908, 5.242, 13.473], [0.804, 3.586, 13.638], [4.679, 4.22, 15.811], [4.758, 8.513, 15.835], [2.176, 6.423, 16.664], [2.256, 1.976, 16.674], [2.208, 4.205, 18.076], [2.22, 8.512, 18.14], [4.691, 6.367, 18.909], [4.719, 2.042, 18.89], [2.205, 4.213, 21.427], [2.198, 8.515, 21.469], [4.696, 6.371, 22.202], [4.68, 2.033, 22.145], [4.708, 4.164, 23.584], [4.692, 8.567, 23.617], [2.201, 6.235, 24.73], [2.224, 2.192, 24.654]]}}], "notes_on_the_results": {"notes": ["in cell 1 one or more of the contact's atoms have at least four O neighbours, as in their oxide, which the mixed layer's thickness can miss; the barrier is that of this reacted interface", "in cell 1 the two interfaces together hold much more O than the semiconductor's formula gives, as the search could add and remove atoms; a real contact with less O to draw on could have another barrier", "at electron barriers under 0.27 eV the Fermi level is inside r²SCAN's own conduction band, whose electrons may hold the barrier up", "in its cell the two crystals have mixed, so the interface isn't abrupt: the barrier there is that of the mixed layer found, and not of the contact's own crystal and face, and the interface energy includes the heat of that reaction, as far as this thin cell and short search let it go", "the search could add or remove atoms at the chemical potentials given, as if from a reservoir, and the interface energy includes what that gained; had the two crystals been their only source, with pure elements left over, the same cells would give −2.19 J/m², or less if those elements reacted in turn"]}, "run_times": ["structure search with the learned potential PET-MAD (122 atoms): 625 s on 16 vCPUs (AMD EPYC).", "r²SCAN relaxation in our DFT code (122 atoms): 199 s on 16 vCPUs (Intel Xeon).", "r²SCAN single point in our DFT code (122 atoms): 558 s on 16 vCPUs (Intel Xeon)."]}